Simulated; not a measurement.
{"formula": "MgScRhO4", "space_group": "Imma", "property": "surface energy and band edges", "of": {"face": "(0 0 1)", "terminations": ["half a plane of Mg, with Sc2O4 at 0.98 Å beneath it as cut", "half a plane of Mg, with Rh2O4 at 1.12 Å beneath it as cut"]}, "method": {"name": "r²SCAN on a slab, with HSE06 for the band edges that are marked so", "program": "dft", "known_error": "In our tests on ten faces, ionisation energies were on average 0.4 eV off in HSE06 and 0.8 in r²SCAN, and up to 1.1 and 1.7 too low (MgO), and seven faces' affinities 0.3 and 0.4 eV off on average, and up to 0.9 and 1.2; the surface energy is untested."}, "notes": ["The band edges are the crystal's own, and leave out the face's states in the gap, which either side may hold.", "The cut leaves half of one plane on each side, and a face that ends in a whole plane can have very different values.", "The cut breaks 5.3 Mg–O (1.95 to 2.02 Å), 5.3 Rh–O (2.07 Å) and 5.3 Sc–O (2.13 Å) bonds per nm², for the two new faces together.", "The slab's two sides differ, so its energy and stress are their means, and any pair of numbers is in the order of the terminations.", "The slab is bare and stoichiometric. A learned potential (PET-OMat) chose its cut and starting positions, from which r²SCAN relaxed it, with its middle held. A reconstruction may have been missed.", "The remaining notes are on the crystal's structure and ground state.", "In our tests on compounds of Rh, Ir, Pd, Pt or Au with oxygen or a halogen, the gap in r²SCAN was typically 30 to 50% narrower than HSE06's, which may itself be too wide."], "caution": "Some of these results are doubtful; see the notes after them.", "values": {"mean_surface_energy_J_per_m2": 1.54, "ionisation_energy_eV": [4.01, 3.95], "electron_affinity_eV": [2.63, 2.56], "ionisation_energy_hse06_eV": [4.94, 4.81], "electron_affinity_hse06_eV": [2.07, 1.95], "filled_surface_states_above_valence_top_eV": 0.34, "empty_surface_states_below_conduction_bottom_eV": 0.29, "mean_tensile_surface_stress_averaged_over_directions_N_per_m": 1.0, "outer_atoms_move_out_from_slab_middle_A": [{"Mg": -1.07}, {"Mg": -0.46}]}, "structure": {"cell": {"a": 6.171, "b": 6.168, "c": 8.376}, "sites": [["Mg", "4e", 0, 0.25, 0.6334], ["Sc", "4c", 0.25, 0.25, 0.25], ["Rh", "4a", 0, 0, 0], ["O", "8h", 0, 0.0215, 0.2471], ["O", "8i", 0.2249, 0.25, 0.9969]], "relaxed_in": "r²SCAN", "starting_structure": "a calculated one from the Alexandria database", "slab": {"atoms": 140, "thickness_A": 20.9, "surface_cell": {"a": 6.17, "b": 12.34, "gamma": 90.0}}}, "ground_state": {"method": "r²SCAN", "program": "dft", "energy_above_hull_meV_per_atom": 9, "magnetic_order": "none"}, "notes_on_the_results": {"notes": ["Relaxing forms new Mg–O bonds of 1.99 Å in place of severed ones.", "It moves Mg atoms by up to 1.9 Å, so the values are of a face that has rearranged, and may no longer end as it was cut."]}, "run_times": {"this_property": ["The learned potential PET-OMat, first guess at the structure, which DFT may not use (14 atoms): 7 s on 4 vCPUs (AMD EPYC).", "The learned potential PET-OMat, screening and relaxations of candidate slabs, 3 runs (at most 128 atoms): from 2.1 min (1 face) to 8.9 min (12 faces) on 16 vCPUs (AMD EPYC), summing to 14 min.", "r²SCAN single point, 21 runs: from 10 s (28 atoms, 128 k-points) to 6.7 min (140 atoms, 45 k-points, cell with vacuum) on 16 vCPUs, summing to 26 min.", "r²SCAN single point, 3 runs: from 5 s (14 atoms, 96 k-points) to 12 s (28 atoms, 48 k-points) on 4 vCPUs (AMD EPYC), summing to 24 s.", "r²SCAN relaxation in a fixed cell, 6 runs (cell with vacuum): from 32 s (84 atoms, 4 k-points, 5 steps) to 2.2 min (140 atoms, 12 k-points, 5 steps) on 16 vCPUs, summing to 7.9 min.", "r²SCAN single point with band energies, 3 runs (140 atoms, cell with vacuum): from 2.4 min (15 k-points, bands at 14 k-points) to 3.6 min (16 k-points, bands at 16 k-points) on 16 vCPUs (AMD EPYC), summing to 9.0 min.", "r²SCAN single point with band energies, 2 runs (14 atoms, bands at 1 k-point): 3 s (48 k-points) and 4 s (108 k-points) on 4 vCPUs (AMD EPYC).", "HSE06 single point with band energies (14 atoms, 108 k-points, bands at 1 k-point): 17 s on 16 vCPUs (AMD EPYC).", "HSE06 single point, 3 runs (84 atoms, cell with vacuum): from 96 s (4 k-points) to 4.5 min (6 k-points) on 16 vCPUs (AMD EPYC), summing to 8.8 min.", "Together these used 18 vCPU-hours.", "These runs were for 5 cuts of its faces together."]}}